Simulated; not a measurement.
{"formula": "C5H9GdN2O8", "space_group": "C222_1", "property": "altermagnetism and spin splitting", "method": {"name": "r²SCAN+rVV10", "program": "dft", "known_error": "Its classing of a given order agreed with a second analysis for all 137 antiferromagnets in our tests, and r²SCAN overstated the largest splitting by 40% in the one metal that we set against photoemission (Yang et al., arXiv:2405.12575)."}, "notes": ["These values belong to the calculated collinear order, which may well not be the real one, and another order would have others.", "A mean splitting is over a k-mesh with points where symmetry allows no splitting, which in our tests made it typically 5% too low, and can hide most of a small one.", "The remaining notes are on the crystal's structure and ground state.", "The gap in r²SCAN+rVV10 is typically 20 to 30% too narrow, by our tests.", "r²SCAN+rVV10 can choose the wrong magnetic order, or give one to a crystal that really has none."], "caution": "Some of these results are doubtful; see the notes after them.", "structure": {"cell": {"a": 6.665, "b": 18.621, "c": 8.437}, "sites": [["N", "8c", 0.1391, 0.0605, 0.1672], ["H", "4a", 0.7402, 0, 0], ["H", "4b", 0, 0.1516, 0.25], ["H", "4b", 0, 0.8151, 0.25], ["H", "8c", 0.1572, 0.0061, 0.1726], ["H", "8c", 0.1863, 0.2114, 0.4556], ["H", "8c", 0.2352, 0.0909, 0.1013], ["Gd", "4b", 0, 0.3569, 0.25], ["C", "4a", 0.5745, 0, 0], ["C", "4b", 0, 0.0931, 0.25], ["C", "4b", 0, 0.8743, 0.25], ["C", "8c", 0.2264, 0.2574, 0.5321], ["O", "8c", 0.0155, 0.4498, 0.4317], ["O", "8c", 0.1637, 0.0942, 0.7249], ["O", "8c", 0.1764, 0.3188, 0.4859], ["O", "8c", 0.1808, 0.2551, 0.1585]], "relaxed_in": "r²SCAN+rVV10", "starting_structure": "a measured one from the Crystallography Open Database"}, "values": {"is_altermagnet": true, "largest_spin_moment_within_a_sphere_μB": 6.87, "wave_type": "d", "mean_splitting_in_the_top_1_eV_of_filled_states_eV": 0.006, "mean_splitting_in_the_bottom_1_eV_of_empty_states_eV": 0.006, "largest_splitting_in_those_filled_states_eV": 0.048, "is_clearly_below_other_sorts_of_order": false, "best_other_order_less_best_altermagnet_meV_per_magnetic_atom": 0.0}, "ground_state": {"method": "r²SCAN+rVV10", "program": "dft", "energy_above_hull_meV_per_atom": 129, "magnetic_order": "antiferromagnetic", "kind_of_order_is_decided_in_this_method": false}, "notes_on_the_results": {"notes": ["In the calculated order, spins are parallel out to 6.67 Å, and opposed in all of the Gd–Gd pairs at 6.69 Å and in all at 6.80 Å. The real crystal's pattern can be another.", "It is an altermagnet, of d-wave type. No translation or inversion takes one spin's atoms to the other's, but a twofold rotation does. So the two spins' bands are split, with a sign that changes across two surfaces through Γ. Of the orders that were searched, the best that isn't an altermagnet lies within 0.5 meV per Gd of it, which is too close to rank. That compares the best order of each sort on the structure and k-points of the search's rougher runs, and so leaves out what each gains by relaxing. An order that alternates from cell to cell is no altermagnet. For each of the 5 distinct ways to double the cell, the one that is most like this order was also run, with no atom moved from this order's own relaxed structure. The lowest of those, which alternates across the (010) planes, lies within 0.5 meV per Gd of it, which is too close to rank. The energy that is given for the best other order counts the lowest of the doubled cells too.", "The splittings leave out spin–orbit coupling, and are between each band and the same band of the other spin at its k-point. The largest splitting found in the top 1 eV of the filled states is 0.048 eV, between −1.04 and −1.00 eV from the valence top, at a point near k = (0.3, 0.25, 0.17). Bands are paired in order of energy, which understates a splitting where they cross. Here k is in the reciprocal axes of the conventional cell.", "The remaining notes are on the crystal's structure and ground state.", "The magnetic order is undecided, since the lowest states are too close to rank with confidence.", "The gap depends on the order: in r²SCAN+rVV10 and on the same k-points, another state, with a net moment of 7.0 μB per formula unit, has a gap that is 0.06 eV narrower."]}, "run_times": {"this_property": ["r²SCAN+rVV10 single point, 6 runs (spin-polarised): from 41 s (50 atoms, 48 k-points) to 1.7 min (100 atoms, 24 k-points) on 16 vCPUs (AMD EPYC), summing to 7.2 min."]}}